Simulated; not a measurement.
{"formula": "TaCo2Ru", "space_group": "P4/mmm", "property": "magnetic ground state among collinear orders", "method": {"name": "r²SCAN", "program": "dft", "known_error": "On metals of V to Ni other than oxides and halides in our tests, it told rightly whether a magnet has a net moment or is an antiferromagnet in 82 of 96, made strong magnets' net moments 14% too large on average, and gave moments to 13 of 22 that have no magnetic order. Its competing phases and elements may have used any of our builds. Put on one zero, their energies agreed within 0.13 meV per atom in nine of ten, but about one magnetic run in fifty ended in another state."}, "notes": ["The moments are spins alone, and a site's is that within a sphere whose radius is about 0.4 of its atom's shortest bond.", "The values with spin–orbit coupling rest on a further run, with no atom moved and the spins started along c. All the others leave it out.", "r²SCAN puts the magnetic metals Cr, Fe and Co too low in energy beside many of their compounds, so one that has been made can seem unstable, most of all where that element is among its competing phases.", "Plain r²SCAN's moments in the antiferromagnetic metals that we tested were about right where the measured ones are large, but 1 to 2 μB too high where those are about 2 μB or less. Plain r²SCAN also gives moments, small or large, to many metals that have no magnetic order."], "caution": "Some of these results are doubtful; see the notes after them.", "values": {"magnetic_order": "antiferromagnetic", "kind_of_order_is_decided_in_this_method": true, "net_moment_μB_per_formula_unit": 0.0, "site_moments_μB": {"Co": [1.43, -1.43]}, "with_spin_orbit": {"sizes_of_spin_moments_μB": {"Co": 1.43}}, "without_it_on_the_same_k_points": {"sizes_of_spin_moments_μB": {"Co": 1.43}}, "list_of_orders": [{"order": "the ground state's order (spins opposed in all of the Co–Co pairs at 2.62 Å and all at 3.80 Å)", "energy_meV_per_magnetic_atom": -38}, {"order": "spins opposed in all of the Co–Co pairs at 2.62 Å and half at 3.80 Å", "energy_meV_per_magnetic_atom": -29}, {"order": "spins opposed in all of the Co–Co pairs at 2.62 Å and none at 3.80 Å", "energy_meV_per_magnetic_atom": -18.9}, {"order": "parallel spins", "energy_meV_per_magnetic_atom": 0}]}, "structure": {"cell": {"a": 3.773, "c": 3.68}, "sites": [["Ta", "1a", 0, 0, 0], ["Co", "2e", 0, 0.5, 0.5], ["Ru", "1c", 0.5, 0.5, 0]], "relaxed_in": "r²SCAN", "starting_structure": "a calculated one from the Alexandria database"}, "ground_state": {"method": "r²SCAN", "program": "dft", "energy_above_hull_meV_per_atom": 61}, "notes_on_the_results": {"notes": ["By their coarse meshes of k-points, the list's energies can be several meV off.", "Spins are opposed in all of the Co–Co pairs at 2.67 Å and in all at 3.68 Å.", "This is the lowest state found from 12 collinear starts. The list's distances and energies, per Co, are from rougher runs with fewer k-points, on the structure relaxed from parallel spins. With the two compared states relaxed and with the full k-points, this state lies 63 meV per Co below parallel spins. The list leaves out further states, from +9.6 up."]}}